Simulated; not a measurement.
{"material": "amorphous Hf₅₆Y₃₄Ta₁₀ oxide", "nominal_atomic_percent": {"Hf": 19.44, "O": 65.28, "Ta": 3.47, "Y": 11.81}, "how_its_cells_were_made": "The learned potential PET-MAD-S 1.6 cooled 6 melts of about 100 atoms (starting temperature 4300 to 4500 K) at 97 to 300 K/ps, with its pressure corrected to DFT's, to 45% of their starting temperature, and then to 300 K in a few ps. VASP, in r²SCAN+rVV10 without spin, then relaxed each glass's atoms and volume at 0 K. Springs kept the hot anions from pairing. So fast a quench leaves more disorder than a real glass has, and the composition may really crystallise or unmix.", "cell": "Number 6 of 6. One cell's values scatter about the glass's.", "atoms_in_the_cell": {"Hf": 19, "O": 66, "Ta": 4, "Y": 12}, "structure": {"method": "A learned potential's quench, last relaxed in r²SCAN+rVV10 by our DFT code.", "cubic_cell_side_angstrom": 10.964, "positions_angstrom": {"Hf": [[3.46, 3.99, 7.25], [5.93, 1.4, 8.97], [2.63, 3.19, 0.79], [0.57, 8.79, 9.71], [4.14, 7.01, 1.83], [3.67, 7.1, 9.35], [1.31, 8.95, 3.46], [0.42, 2.8, 6.56], [9.74, 8.91, 1.62], [8.78, 0.24, 9.96], [8.29, 3.27, 1.12], [8.14, 3.11, 7.28], [2.59, 1.09, 8.4], [7.94, 9.14, 5.21], [3.6, 9.41, 7.32], [8.56, 6.22, 10.38], [7.31, 6.89, 2.9], [5.54, 4.52, 10.02], [7.97, 6.21, 6.6]], "O": [[7.83, 4.94, 2.97], [7.31, 7.82, 9.9], [5.27, 5.96, 3.25], [9.98, 3.53, 7.97], [2.24, 10.66, 6.83], [2.72, 5.46, 1.82], [1.99, 1.73, 10.44], [2.38, 10.09, 9.29], [5.92, 8.13, 2.13], [10.11, 10.21, 8.95], [4.06, 2.56, 8.68], [6.92, 10.38, 9.34], [1.49, 4.34, 10.62], [3.61, 1.49, 1.74], [1.99, 7.33, 10.3], [10.26, 7.39, 10.44], [8.59, 8.49, 3.4], [9.45, 2.61, 5.67], [3.29, 7.99, 3.4], [2.59, 2.29, 6.55], [10.61, 10.15, 3.01], [5.94, 10.9, 1.84], [0.64, 1.5, 8.15], [8.23, 5.53, 8.46], [8.44, 8.21, 7.13], [4.68, 0.32, 7.57], [2.43, 10.55, 3.0], [4.86, 6.45, 10.89], [6.67, 9.92, 6.78], [6.68, 10.47, 4.35], [0.22, 5.28, 2.88], [9.45, 1.9, 10.93], [8.55, 7.13, 1.31], [0.48, 7.8, 2.1], [6.47, 2.7, 2.36], [4.05, 5.23, 8.8], [3.15, 7.43, 7.32], [6.97, 7.22, 4.96], [0.8, 8.59, 5.28], [1.53, 4.56, 7.33], [8.0, 1.41, 8.38], [6.56, 1.97, 6.11], [9.27, 10.48, 5.59], [9.71, 4.61, 0.18], [0.52, 8.25, 7.82], [0.57, 1.07, 5.23], [1.52, 2.93, 2.38], [7.51, 4.45, 5.77], [9.79, 6.03, 5.77], [4.78, 0.57, 10.48], [4.61, 3.47, 0.4], [3.56, 3.6, 3.82], [0.84, 3.72, 4.8], [7.15, 4.89, 0.17], [4.43, 0.85, 4.53], [6.88, 2.01, 10.83], [6.06, 7.1, 7.38], [9.28, 2.66, 2.71], [4.86, 8.77, 8.97], [3.87, 8.97, 0.96], [6.44, 3.44, 8.57], [8.4, 10.03, 0.58], [4.71, 4.8, 5.97], [4.48, 9.25, 5.55], [0.42, 9.9, 0.44], [2.38, 6.02, 4.86]], "Ta": [[6.85, 8.59, 8.22], [5.71, 0.38, 5.79], [5.44, 1.6, 1.19], [1.96, 4.71, 3.56]], "Y": [[6.0, 9.39, 0.2], [4.48, 6.9, 5.34], [2.5, 10.72, 0.57], [5.83, 3.97, 4.16], [0.59, 5.99, 0.81], [10.96, 3.0, 9.84], [4.58, 9.85, 3.26], [9.76, 0.95, 4.02], [9.6, 4.39, 4.16], [2.43, 1.63, 4.09], [0.08, 10.2, 6.79], [0.86, 6.65, 6.44]]}}, "density": {"method": "The volume that VASP's r²SCAN+rVV10 gave after the learned potential's quench.", "known_error": "It was 4% from the measured density (root mean square) in 45 oxide glasses and dense films.", "g_per_cm3": 7.86}, "thermal_conductivity": {"method": "Calculated by the harmonic theory of Allen and Feldman, in r²SCAN+rVV10 without spin, by our plane-wave PAW DFT code. That relaxed the cell's atoms again at its volume, to 0.003 eV/Å, and found its force constants by perturbation theory, at 500 eV and Γ. They were interpolated to 4×4×4 wavevectors, with the long-ranged forces of the Born charges. A mode's diffusivity sums its couplings to the others by the heat flux, and we gave that sum's delta function a Gaussian's standard deviation of 1.1 meV, which is four spacings of the lower half of the modes. The modes have Bose–Einstein statistics, and the structure is frozen at every temperature. Anharmonicity, the long free paths of sound waves, any electrons' heat and a film's interfaces are left out.", "known_error": "It usually reads low, and it failed its check on films. For about 55 bulk oxide glasses at room temperature, it gave a median 0.8 of the measured value, and 0.65 to 1.1 for eight in ten. About a quarter of those were measured as diffusivities, which we multiplied by our own heat capacities. For 19 oxide and nitride films the median was 0.8 too, but that range was 0.5 to 1.6, and it predicted the changes between one laboratory's films no better than assuming none. In–Zn and In–Ga–Zn oxides read 0.45 to 0.75, and no oxide of Hf or Zr could be checked. Other temperatures are nearly unchecked, and the cold values can be much lower still, as Si₃N₄'s was at 100 K.", "at_300_k_w_per_m_k": 0.813, "along_x_y_and_z_at_300_k_w_per_m_k": [0.788, 0.823, 0.827], "by_temperature_w_per_m_k": {"100 K": 0.418, "150 K": 0.568, "200 K": 0.678, "250 K": 0.757, "300 K": 0.813, "400 K": 0.882, "500 K": 0.92, "600 K": 0.943}}, "dielectric_response": {"method": "Perturbation theory in r²SCAN+rVV10 by our DFT code, on a shifted 2×2×2 mesh, with the ions' part from the harmonic modes at Γ. One soft mode can dominate that part in a cell.", "known_error": "These weren't themselves checked against measurements. In 356 oxide cells both constants were a median 2% above those of a method in VASP, whose static constant erred by about 25% against measured oxides. That one was 1.6 to 1.8 times too high for five of nine films with much La or Zr, and only 0.4 to 0.6 of the four highest measured constants, those of Nb₂O₅, SrTa₂O₆, LaLuO₃ and a bismuth borate.", "electronic_dielectric_constant": 4.17, "static_dielectric_constant": 20.1, "mean_born_charges_e": {"Hf": 4.85, "O": -2.45, "Ta": 5.59, "Y": 3.95}}, "notes_on_the_results": {"remarks": ["2 of the 6 melts showed Bragg peaks at first, and ended amorphous only when cooled again, faster."]}, "run_times": ["r²SCAN+rVV10 relaxation, perturbation theory with a field and Allen–Feldman sums in our DFT code (101 atoms): 828 s on 16 vCPUs (AMD EPYC)."]}